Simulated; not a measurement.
{"formula": "HfZr3Se8", "space_group": "R-3m", "property": "band gap under pressure", "method": {"name": "r²SCAN+rVV10, from cells of slightly less and more volume with the shape and atoms relaxed, at 0 K", "program": "dft", "known_error": "In our tests of r²SCAN on nine mostly stiff crystals without moments, the gap's dE/d ln V was on average 1.0 eV from the measured one and its dE/dP 7 meV per GPa, though a soft crystal's error per GPa can be many times that."}, "notes": ["Its molecules, chains or layers are only weakly bound to one another, so the modulus, and any slope per GPa, is rough.", "The slopes leave out spin–orbit coupling, which can change them.", "The remaining notes are on the crystal's structure and ground state.", "With spin–orbit coupling a gap in r²SCAN+rVV10 is usually too narrow, so it needn't be nearer the real one than the gap without."], "caution": "The crystal's structure or ground state is in some doubt; see the notes after the results.", "structure": {"cell": {"a": 7.564, "c": 19.052}, "sites": [["Hf", "3a", 0, 0, 0], ["Zr", "9e", 0.5, 0, 0], ["Se", "6c", 0, 0, 0.251], ["Se", "18h", 0.1653, 0.8347, 0.082]], "relaxed_in": "r²SCAN+rVV10", "starting_structure": "a calculated one from the Alexandria database"}, "values": {"gap_slope_with_pressure_meV_per_GPa": -116, "gap_slope_with_log_volume_eV": 3.11, "least_direct_gap_slope_with_log_volume_eV": 3.11, "hydrostatic_bulk_modulus_GPa": 26.8}, "ground_state": {"method": "r²SCAN+rVV10", "program": "dft", "energy_above_hull_meV_per_atom": 10, "band_gap_eV": 0.55, "band_gap_with_spin_orbit_eV": 0.39, "magnetic_order": "none"}, "notes_on_the_results": {"notes": ["With 2% less and more volume (steps of 0.02 in ln V), and the shape and atoms relaxed, the pressure changes by +0.60 and −0.47 GPa, which is a bulk modulus of 26.8 GPa. Each 1% of volume changes a by 0.14% and c by 0.71%.", "The r²SCAN+rVV10 gap changes by −62 meV when squeezed and by +63 meV when stretched, so dE/d ln V is 3.11 eV and dE/dP is −116.1 meV per GPa.", "The gap stays direct, so the least direct gap has nearly the same slope.", "The remaining notes are on the crystal's structure and ground state.", "The crystal's relaxation began in space group C2/m with 12 atoms in the primitive cell, and ended within 0.03 Å of the higher symmetry of space group R-3m.", "At its size, the gap in r²SCAN+rVV10 is typically 20 to 40% too narrow, by our tests, and can be under half the real one."]}, "run_times": {"this_property": ["r²SCAN+rVV10 relaxation in a fixed cell, 9 runs (12 atoms, 5×5×5 k-mesh): from 11 s (1 step) to 23 s (3 steps) on 16 vCPUs (AMD EPYC), summing to 2.5 min.", "r²SCAN+rVV10 single point with band energies, 3 runs (12 atoms): from 11 s (72 k-points, bands at 50 k-points) to 12 s (4×4×4 k-mesh, bands at 51 k-points) on 16 vCPUs (AMD EPYC), summing to 35 s.", "Together these used 49 vCPU-minutes."]}}